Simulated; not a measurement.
{"formula": "La5Mn2B6", "space_group": "R-3m", "property": "electric field gradients and quadrupole couplings", "method": {"name": "r²SCAN", "program": "dft", "known_error": "These runs use the DFT code's usual PAW data, as the ground state did."}, "notes": ["The gradients are for atoms at rest. Vzz is the tensor's principal value of largest size. A coupling is the size of eQVzz/h, for the isotope's tabulated quadrupole moment Q (Stone, IAEA, INDC(NDS)-0833, 2021). A site's number counts its element's sites in the structure's order.", "At La1, La2, La3 and Mn, a coarser mesh of k-points may change the gradient by up to a quarter, or by 0.04 × 10²¹ V/m² where it is small.", "The gradients are those of the magnetic state, whose order, uneven filling of the orbitals or slight distortion can give a site a gradient or an asymmetry that the structure's symmetry forbids. Where it makes a site's atoms differ, the largest is given. An NQR line leaves out the hyperfine field of that order, which would split it.", "The remaining notes are on the crystal's structure and ground state.", "r²SCAN can give a metal moments that are too large, or that the real one lacks, and can choose the wrong order."], "values": {"sites": {"La1": {"Vzz_1e21_V_per_m2": -11.9, "asymmetry": 0.0, "isotope": "139La", "quadrupole_coupling_size_MHz": 59.1, "highest_NQR_line_MHz": 12.7}, "La2": {"Vzz_1e21_V_per_m2": -19.9, "asymmetry": 0.0, "isotope": "139La", "quadrupole_coupling_size_MHz": 99.2, "highest_NQR_line_MHz": 21.3}, "La3": {"Vzz_1e21_V_per_m2": -19.6, "asymmetry": 0.0, "isotope": "139La", "quadrupole_coupling_size_MHz": 97.5, "highest_NQR_line_MHz": 20.9}, "Mn": {"Vzz_1e21_V_per_m2": 4.18, "asymmetry": 0.0, "isotope": "55Mn", "quadrupole_coupling_size_MHz": 33.4, "highest_NQR_line_MHz": 10.0}, "B": {"Vzz_1e21_V_per_m2": 0.5, "asymmetry": 0.12, "Vzz_axis": "at 84° to its shortest bond (to B)", "isotope": "11B", "quadrupole_coupling_size_MHz": 0.492, "highest_NQR_line_MHz": 0.247}}}, "structure": {"cell": {"a": 5.499, "c": 26.571}, "sites": [["La", "3a", 0, 0, 0], ["La", "6c", 0, 0, 0.2483], ["La", "6c", 0, 0, 0.4199], ["Mn", "6c", 0, 0, 0.1201], ["B", "18g", 0.3329, 0, 0.5]], "relaxed_in": "r²SCAN", "starting_structure": "a guess, made by putting other elements into a structure that a learned potential had relaxed, and scaling its cell"}, "ground_state": {"method": "r²SCAN", "program": "dft", "energy_above_hull_meV_per_atom": null, "magnetic_order": "antiferromagnetic"}, "notes_on_the_results": {"notes": ["Among the atoms of B, Vzz lies along 3 different directions.", "The remaining notes are on the crystal's structure and ground state.", "We don't give the energy above the hull, which is in doubt."]}, "run_times": {"this_property": ["r²SCAN single point with electric field gradients (26 atoms, 256 k-points, spin-polarised): 2.0 min on 16 vCPUs (Intel Xeon).", "r²SCAN single point with electric field gradients on a coarser k-mesh as a check (26 atoms, 128 k-points, spin-polarised): 99 s on 4 vCPUs (Intel Xeon).", "Together these used 39 vCPU-minutes."]}}